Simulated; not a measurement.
{"formula": "CsTa2(P3O10)(PO4)2", "space_group": "P-1", "property": "refractive index and optical absorption", "method": {"name": "r²SCAN by independent particles, moved to HSE06's gap, without excitons, local fields, phonons or spin–orbit coupling", "program": "dft", "known_error": "In our tests on 54 crystals with direct gaps over 1.2 eV, it missed the refractive index measured below the gap by 3% on average, while Abbe numbers were about a quarter too high, and absorption near the edge was often only half the measured."}, "notes": ["The onsets share the error of HSE06's gap. In our tests on 35 oxides of early transition metals to which it gave over 4 eV, HSE06's gap was always wider than the measured one, mostly an edge of absorption, by 1.0 eV on average.", "Coordinates of k are in the reciprocal axes of the conventional cell.", "The remaining notes are on the crystal's structure and ground state.", "In a wide-gap oxide of Ti, V, Nb, Ta, Mo or W, the gap in r²SCAN is typically 0 to 15% below the measured edge of absorption, by our tests."], "caution": "Some of these results are doubtful; see the notes after them.", "structure": {"cell": {"a": 5.16, "b": 10.989, "c": 14.453, "alpha": 82.8, "beta": 86.79, "gamma": 84.69}, "sites": [["Cs", "2i", 0.203, 0.3989, 0.1214], ["Ta", "2i", 0.2014, 0.2107, 0.4907], ["Ta", "2i", 0.2491, 0.9425, 0.1469], ["P", "2i", 0.1013, 0.4135, 0.6536], ["P", "2i", 0.2034, 0.2685, 0.8319], ["P", "2i", 0.2797, 0.8721, 0.922], ["P", "2i", 0.292, 0.9462, 0.3885], ["P", "2i", 0.3068, 0.6473, 0.6386], ["O", "2i", 0.0418, 0.7991, 0.1781], ["O", "2i", 0.0499, 0.8971, 0.441], ["O", "2i", 0.0667, 0.9464, 0.8596], ["O", "2i", 0.063, 0.7236, 0.5955], ["O", "2i", 0.0908, 0.3352, 0.5724], ["O", "2i", 0.1459, 0.5339, 0.3084], ["O", "2i", 0.1786, 0.3603, 0.8977], ["O", "2i", 0.2447, 0.9308, 0.016], ["O", "2i", 0.2645, 0.7385, 0.9343], ["O", "2i", 0.2614, 0.954, 0.2845], ["O", "2i", 0.2758, 0.3284, 0.7263], ["O", "2i", 0.2923, 0.5128, 0.6082], ["O", "2i", 0.3185, 0.0751, 0.4155], ["O", "2i", 0.3228, 0.6499, 0.7387], ["O", "2i", 0.4307, 0.1676, 0.8461], ["O", "2i", 0.4595, 0.3084, 0.4248], ["O", "2i", 0.4568, 0.0858, 0.1229], ["O", "2i", 0.4656, 0.138, 0.583]], "relaxed_in": "r²SCAN", "starting_structure": "a calculated one from the Materials Project"}, "values": {"refractive_index_at_long_wavelengths": 1.67, "electronic_permittivity": 2.77, "refractive_index_at_589_nm": 1.69, "refractive_index_at_589_nm_by_polarisation": {"at 40° from b": 1.68, "at 37° from c": 1.69, "at 38° from a": 1.7}, "birefringence_at_long_wavelengths": 0.022, "birefringence_at_589_nm": 0.024, "abbe_number": 37, "onset_of_direct_absorption_at_1_per_μm_eV": 5.08, "onset_above_band_gap_eV": 0.45, "onset_of_direct_absorption_at_10_per_μm_eV": 5.39, "direct_absorption_at_589_nm_per_μm": 0, "efficiency_of_an_ideal_solar_cell_0.5_μm_thick_by_direct_absorption_percent": 0.0}, "ground_state": {"method": "r²SCAN", "program": "dft", "energy_above_hull_meV_per_atom": 0, "magnetic_order": "none"}, "notes_on_the_results": {"notes": ["Every transition is moved up by 1.12 eV, which makes the least direct gap 4.64 eV, as in HSE06. That is also its band gap, to within 0.02 eV.", "The transition across r²SCAN's least direct gap, at the zone-boundary point k = (0, 0, 0.5), is forbidden or nearly so: its Kane energy 2|p|²/m is under 0.01 eV. The first transition at that point whose mean Kane energy is 1 eV or more lies 0.90 eV higher.", "Direct absorption that is under 1 per μm, but can still matter in a thick piece, begins at the least direct gap of 4.64 eV.", "Some polarisation reaches 1 per μm at 4.91 eV, and at 5.18 eV all of them do, a spread of 0.27 eV. The first polarisation lies at 22° from c and the last at 25° from b, 84° apart. In between, the strongest absorption falls back to 0.94 per μm, at 4.98 eV.", "Up to 12 eV, the mean ε₂, smoothed by 0.1 eV, has peaks of 1.8 at 5.8 eV and 2.6 at 6.7 eV.", "Spin–orbit coupling, which is left out, narrows the least direct gap by 0.08 eV, and may move the onsets by as much."]}, "run_times": {"this_property": ["HSE06 single point with band energies (52 atoms, 8 k-points, bands at 5 k-points): 72 s on 32 vCPUs (Intel Xeon).", "r²SCAN single point with independent-particle optics (52 atoms, 24 k-points, 354 bands, k·p interpolation between the k-points): 1.9 min on 16 vCPUs (Intel Xeon).", "r²SCAN single point with independent-particle optics (52 atoms, 24 k-points, 1 k-point for the optics, 113 empty bands): 60 s on 16 vCPUs (Intel Xeon).", "Together these used 86 vCPU-minutes."]}}